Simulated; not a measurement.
{"formula": "NpAmO5", "space_group": "C2/c", "property": "band gap", "method": {"name": "HSE06, without phonons or spin–orbit coupling", "program": "our DFT code", "known_error": "We have no test on such magnets, and in our tests on four magnetic dioxides of actinides HSE06 missed the measured gap by 0.3 eV on average."}, "notes": ["The least direct gap is taken within one spin.", "With americium this gap may depend on the code: in our one test, of its diiodide, VASP's was 0.4 eV narrower than our DFT code's.", "HSE06 with spin–orbit coupling isn't set up here for magnets.", "Spin–orbit coupling, which is left out, splits a partly filled f shell, and may change this gap markedly.", "Coordinates of k are in the reciprocal axes of the conventional cell.", "The remaining notes are on the crystal's structure and ground state.", "Nearly all the compounds of Am from which the hull is built are copies of like elements' compounds, so a missing competing phase is likelier than usual.", "A partly filled 5f shell has several states in r²SCAN, and a calculation can end in one that is up to 0.1 eV per atom above the lowest, with another gap and another ranking of the magnetic orders. In our tests against measurement, r²SCAN bound trivalent americium too weakly, by about 0.8 eV for each Am atom, and tetravalent by 0.4. So it can make americium divalent where it really isn't.", "The ground state's moments on neptunium and americium are the spins alone, without the orbital moments that spin–orbit coupling brings. The real moments on neptunium and americium, and their order, may be quite different, or they may vanish.", "The ground state's two gaps alone don't show whether spin–orbit coupling has inverted the bands.", "r²SCAN can choose the wrong magnetic order, or give one to a crystal that really has none."], "caution": "Some of these results are doubtful; see the notes after them.", "values": {"band_gap_eV": 1.83, "gap_type": "indirect", "valence_top_at": "Γ", "conduction_bottom_at": "zone-boundary point k = (0.5, 0.5, 0)", "least_direct_gap_eV": 2.09, "least_direct_gap_at": "Γ", "band_gap_with_spin_orbit_eV": null}, "structure": {"cell": {"a": 9.133, "b": 6.594, "c": 8.007, "beta": 116.02}, "sites": [["Np", "4a", 0, 0, 0], ["Am", "4e", 0, 0.4656, 0.25], ["O", "4e", 0, 0.1018, 0.25], ["O", "8f", 0.009, 0.3059, 0.9668], ["O", "8f", 0.2416, 0.0186, 0.625]], "relaxed_in": "r²SCAN", "starting_structure": "a guess, made by putting other elements into another crystal's structure, with its cell estimated from like compounds, by learned potentials and a fit to DFT's volumes"}, "ground_state": {"method": "r²SCAN", "program": "our DFT code", "energy_above_hull_meV_per_atom": 59, "band_gap_eV": 0.23, "band_gap_with_spin_orbit_eV": 0.12, "magnetic_order": "ferrimagnetic", "kind_of_order_is_decided_in_this_method": false}, "notes_on_the_results": {"notes": ["Both edges belong to the majority spin.", "HSE06's state is the lower of two that were found with the d or f orbitals filled differently, by 4 meV per atom.", "The remaining notes are on the crystal's structure and ground state.", "The magnetic order is undecided, since the lowest states are too close to rank with confidence.", "In rougher runs, whose k-points may differ, another magnetic order lies only 1.4 meV per Np or Am atom above the one that is given, and has a gap in r²SCAN that is about 0.4 eV wider.", "r²SCAN puts the filled 5f levels of neptunium and americium too high and the empty ones too low, so the real gap may be much wider than r²SCAN's, as it was by 1.5 to 2 eV in our tests of three dioxides."]}, "run_times": {"this_property": ["Our DFT code, HSE06 single point with band energies, 2 runs (14 atoms, 45 k-points, bands at 6 k-points, spin-polarised): 4.0 to 14 min each on 16 vCPUs.", "Our DFT code, PBEsol+U single point, 2 runs (14 atoms, 15 k-points, spin-polarised): 8 to 49 s each on 4 vCPUs (AMD EPYC).", "Our DFT code, PBEsol+U search for the lowest filling of the orbitals (14 atoms, 15 k-points, spin-polarised, light settings): 45 s on 4 vCPUs (AMD EPYC).", "Together these used 4.8 vCPU-hours."]}}